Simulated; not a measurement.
{"title": "Dissociative adsorption, on bare Ru(0001): B₂H₆ dissociates at its B–H bond", "sort": "dissociative adsorption", "process": "Steps of this sort occur in chemical vapour and atomic layer deposition. These molecules and this surface are one of many combinations that were calculated for comparison, and need not be a working process.", "equation": "B₂H₆ → H* + B₂H₅*", "notation": "A star marks what is bound to the surface.", "surface": "bare Ru(0001)", "molecules": ["B₂H₆, diborane"], "series": [{"series": "on several surfaces: B₂H₆ dissociates at its B–H bond", "what_changes": "the surface", "here": "bare Ru(0001)"}], "method": {"slab": "The slab was cut from the bulk crystal, with 4 atomic layers. The lowest 2 are held at the bulk's places. The cell has r²SCAN+rVV10's own lattice constants. For this record DFT relaxed all but the 32 held atoms of the slab's 64 (Ru₆₄), in a periodic cell of 10.79 by 10.79 Å at 120° (1.01 nm²) that is 25 Å high.", "dft": "Plane-wave PAW DFT in our DFT code, with a cutoff of 510 eV (around which the plane waves fade out), a 3×3 mesh of k-points shifted from Γ by 0.5 and 0.5 of a step, Gaussian smearing of 0.2 eV and a dipole correction. Each gas is one molecule in a box, at the same cutoff. Structures were converged on r²SCAN+rVV10's own forces, to 0.03 eV/Å unless a doubt says otherwise, by our optimiser, in which a learned potential only chooses the next point. Each energy is then a single point with a search for lower electronic states, magnetic ones included. The values in rev-vdW-DF2 and RPBE are such single points on r²SCAN+rVV10's structures, and not those methods' own minima or saddles. RPBE has no dispersion term, so can put a state that dispersion binds, as it does a large adsorbed molecule, far too high.", "search": "Paths were searched with the potential PET-MAD (PET-MAD-S 1.6, learned from r²SCAN without spin), with D3(BJ) added. From 3 choices of reacting atoms it relaxed 160 poses with the bonds half made, tried to climb from 32 of them to saddles, and drove the bonds from 20 other starts, and found 9 paths, repeats included. The choices were of these sorts: over one Ru atom; with the molecule's B brought to a Ru atom bonded to nine Ru, and its H to a Ru atom bonded to nine Ru. A second learned potential made 94 further searches for saddles and relaxed 200 poses of the adsorbed gas. One of the lowest paths was then tried in DFT. A lower path, or another reaction altogether, may exist. Any barrier between the gas and the path's start wasn't searched for in DFT.", "zero_point_terms": "They are harmonic, from the vibrations of 9 atoms at and around the reacting bonds, with all the others held. Each is for r²SCAN+rVV10's own states, and needn't suit a method whose value is between others."}, "known_errors": ["This sort of step missed our check against measurements. Against 10 barriers from the gas to the dissociation of H₂, CH₄ and NH₃ on elemental metals, derived from experiments, r²SCAN+rVV10 was off by 0.34 eV on average (55% of their mean size), and too low in 9. Of 24 differences over 0.3 eV between those cases, r²SCAN+rVV10 had the right sign in 24, and was off by 0.26 eV (35%) on average. Most of the references are for a rigid face, where ours relaxes. That of H₂ on Ru is on the way in from the gas, where ours is a later saddle. No precursor was checked.", "In 97 random steps of this kind, searched with one potential, a second search with twice the tries found a path more than 0.1 eV lower, or one with no barrier, in 16, where barriers averaged 0.9 eV. Three slower ones hadn't ended, and neither search can find a mechanism that wasn't among its routes.", "On our structures, mostly of non-metals, VASP's single points repeated 133 of r²SCAN+rVV10's barriers to 0.008 eV on average (1% of their mean size), and 159 reaction energies to 0.012 eV (1%). A finer k-mesh moved such values by under 0.01 eV on average (under 1%), and by 0.17 eV at most.", "Energies are electronic ones, extrapolated to no smearing, with no zero-point, thermal or entropy terms and no spin–orbit coupling. They hold for this slab and coverage, and the slab's size wasn't varied for this case."], "doubts": ["Some of these results are doubtful; see the notes after them."], "reacting_bonds": {"site_and_mechanism": "over one Ru atom", "bonds_to_break": ["B65–H66"], "pairs_that_the_search_drew_together": ["B65–Ru55", "H66–Ru55"]}, "outcome": "No barrier was found along this path. DFT followed it downhill to the reacted state. It starts 0.21 eV below the reactants apart, with the gas's nearest atom 3.0 Å from one of the surface's.", "values": [{"quantity": "barrier from the path's start to its end", "definition": "No saddle was found, in r²SCAN+rVV10. The other methods didn't test that.", "eV": {"r²SCAN+rVV10": 0.0}}, {"quantity": "reaction energy, with further reactions", "definition": "The energy of the path's end less that of the reactants apart. It's negative where the step releases energy. The product is the minimum in which this path ends, and may not be the lowest. It isn't that of the equation as written, since other bonds have changed too (in the path's end, Ru56–B69, Ru57–H67, Ru59–B65, Ru60–B65, Ru60–H67, Ru60–B69 and Ru61–H67 formed, and B65–H67 and H67–B69 parted).", "eV": {"r²SCAN+rVV10": -3.67, "rev-vdW-DF2": -3.22, "RPBE": -2.12}, "agreement": "The slab's 2 methods with dispersion agree on the sign, and span 0.45 eV, or 12% of r²SCAN+rVV10's value. RPBE, without dispersion, has the same sign as r²SCAN+rVV10.", "zero_point_term_to_add_eV": {"r²SCAN+rVV10": -0.24}}], "states": {"about": "All of these are r²SCAN+rVV10's, unless a key names another method. An atom's number is its place in the cell, and a bonded neighbour is any atom within about 1.3 times the sum of the covalent radii, which at a saddle can be a mere contact. Energies count from the surface before the step, with any arriving gas far away. Stiff vibrations are the harmonic ones above 1300 cm⁻¹, of the atoms around the reacting bonds alone. Where a molecule has no bound empty level, its LUMO is a state of its box. A d band's centre is taken from 10 eV below the Fermi level to 5 eV above. The dipole is the whole cell's, and is positive where its positive end is on top.", "in_order": [{"state": "the surface before the step", "is": "a minimum", "bonded_neighbours_Å": {"Ru55": "9 Ru at 2.57 to 2.70"}, "bader_charges_e": {"Ru55": -0.06}, "work_function_eV": 5.15, "d_band_centres_from_the_fermi_level_eV": {"Ru55": -1.65}, "dipole_e_Å": 0.02}, {"state": "the arriving gas", "is": "a molecule of B₂H₆", "lengths_Å": {"B65–H66": 1.19}, "stiff_vibrations_per_cm": [1714, 1884, 2027, 2184, 2597, 2612, 2690, 2705], "bonded_neighbours_Å": {"B65": "H68 1.19, H66 1.19, H71 1.31, H67 1.31, B69 1.75", "H66": "B65 1.19"}, "bader_charges_e": {"B65": 1.89, "H66": -0.61}, "homo_lumo_gap_eV": {"r²SCAN+rVV10": 6.54}}, {"state": "the path's start", "is": "no minimum, but the point from which DFT's free relaxation began, as the potential's search placed it", "energy_eV": -0.21, "lengths_Å": {"B65–H66": 1.2, "B65–Ru55": 3.87, "H66–Ru55": 2.98}}, {"state": "the path's end", "is": "a minimum", "energy_eV": -3.67, "lengths_Å": {"B65–H66": 3.05, "B65–Ru55": 2.12, "H66–Ru55": 1.85}, "stiff_vibrations_per_cm": [1343, 1466, 1610, 1804, 2005, 2571], "bonded_neighbours_Å": {"Ru55": "H66 1.85, B65 2.12, 9 Ru at 2.55 to 2.82", "B65": "H71 1.30, H68 1.32, B69 1.79, Ru60 2.11, Ru55 2.12, Ru59 2.16", "H66": "Ru55 1.85, Ru50 1.90, Ru51 1.95"}, "bader_charges_e": {"Ru55": 0.04, "B65": 0.73, "H66": -0.28, "sum over the atoms from the gas": -0.73}, "work_function_eV": 4.94, "dipole_e_Å": 0.12, "other_bonds_since_the_reactants": "Ru50–H66, Ru51–H66, Ru56–B69, Ru56–H72, Ru57–H67, Ru59–B65, Ru59–H68, Ru60–B65 and 3 more formed, and B65–H67 and H67–B69 parted"}]}, "structures": {"about": "Positions in Å of the reacting groups and the atoms that hold them, with the vacuum along +z. The slab is periodic in its plane, so two bonded atoms may be printed a cell apart. The minima and saddles are r²SCAN+rVV10's.", "the path's start": "Ru50 -0.01 3.11 12.30; Ru51 -1.36 5.45 12.30; Ru55 1.34 5.45 12.32; Ru56 -0.01 7.79 12.30; Ru57 1.34 10.12 12.30; Ru59 4.04 5.45 12.31; Ru60 2.69 7.79 12.30; Ru61 4.04 10.12 12.30; B65 1.83 5.19 16.15; H66 1.06 5.48 15.29; H67 1.46 5.78 17.27; H68 3.00 5.32 16.01; B69 1.20 4.56 17.67; H70 1.97 4.27 18.53; H71 1.57 3.96 16.55; H72 0.03 4.43 17.80", "the path's end": "Ru50 -0.01 3.09 12.31; Ru51 -1.38 5.44 12.31; Ru55 1.28 5.37 12.32; Ru56 0.00 7.78 12.39; Ru57 1.32 10.19 12.32; Ru59 4.05 5.44 12.39; Ru60 2.67 7.83 12.40; Ru61 4.07 10.14 12.31; B65 2.57 6.22 13.76; H66 0.00 4.63 13.42; H67 2.78 9.36 13.35; H68 3.70 5.68 14.17; B69 1.55 7.61 14.24; H70 1.72 8.30 15.20; H71 1.87 6.37 14.85; H72 0.23 7.51 14.14"}, "notes_on_the_results": {"doubts": ["By the path's end, Ru56–B69, Ru57–H67, Ru59–B65, Ru60–B65, Ru60–H67, Ru60–B69 and Ru61–H67 formed, and B65–H67 and H67–B69 parted too. The equation doesn't show that, and the energies include it."]}, "run_times": ["search for the step's paths with the learned potential PET-MAD and D3(BJ) (72 atoms): 1,848 s on 16 vCPUs (AMD EPYC).", "first guesses at the step's saddles with the learned potential PET-MAD and D3(BJ) (72 atoms): 169 s on 16 vCPUs (Intel Xeon).", "searches for saddles and their ends with a learned potential, and not DFT, 2 runs (72 atoms): 35 to 39 s each on one shared H100.", "relaxations with a learned potential, and not DFT, 2 runs (72 atoms): 28 to 33 s each on one shared H100.", "checks of the proposed structures with the learned potential PET-MAD and D3(BJ), 2 runs (72 atoms): 11 to 73 s each on 8 vCPUs (AMD EPYC).", "r²SCAN+rVV10 relaxation in our DFT code, with the learned potential PET-MAD choosing the steps, 6 runs (64 to 72 atoms): 105 to 1,558 s each on 16 vCPUs (AMD EPYC).", "r²SCAN+rVV10 single point in our DFT code, with a search for lower electronic states, 8 runs (64 to 72 atoms): 568 to 1,016 s each on 16 vCPUs (AMD EPYC).", "r²SCAN+rVV10 relaxation of a molecule in our DFT code, with the learned potential PET-MAD choosing the steps (8 atoms): 33 s on 8 vCPUs (Intel Xeon).", "r²SCAN+rVV10 single point of a molecule in our DFT code, with a search for lower electronic states (8 atoms): 34 s on 8 vCPUs (Intel Xeon).", "r²SCAN+rVV10 search for saddles and their ends in our DFT code, with the learned potential PET-MAD choosing the steps (72 atoms): 2,319 s on 16 vCPUs (Intel Xeon).", "search for the lowest product with the learned potential PET-MAD and D3(BJ) (72 atoms): 328 s on 16 vCPUs (AMD EPYC).", "rev-vdW-DF2 single point of a molecule in our DFT code, with a search for lower electronic states (8 atoms): 20 s on 8 vCPUs (AMD EPYC).", "RPBE single point of a molecule in our DFT code, with a search for lower electronic states (8 atoms): 12 s on 8 vCPUs (AMD EPYC).", "rev-vdW-DF2 single point in our DFT code, with a search for lower electronic states, 2 runs (64 to 72 atoms): 333 to 514 s each on 16 vCPUs (AMD EPYC).", "RPBE single point in our DFT code, with a search for lower electronic states, 2 runs (64 to 72 atoms): 264 to 396 s each on 16 vCPUs (AMD EPYC).", "r²SCAN+rVV10 force constants by finite differences in our DFT code, 2 runs (64 to 72 atoms): 195 to 1,288 s each on 16 vCPUs (AMD EPYC).", "r²SCAN+rVV10 force constants by finite differences in our DFT code (8 atoms): 192 s on 8 vCPUs (AMD EPYC)."]}